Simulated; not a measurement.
{"formula": "SrZn2Ti2O7", "space_group": "Imm2", "property": "relaxed structure and formation energy", "method": {"name": "r²SCAN", "program": "dft", "known_error": "On oxides and halides in our tests, it missed measured formation enthalpies by 0.07 eV per atom and volumes by 1% on average. Its competing phases and elements may have used any of our builds. Put on one zero, their energies agreed within 0.13 meV per atom in nine of ten, but about one magnetic run in fifty ended in another state."}, "notes": ["A learned potential took the relaxation's first steps, and DFT finished it. No distortion of lower symmetry was looked for, except any that an order of spins or orbitals brings, so the crystal may be unstable against one.", "The hull is built from a list of measured and predicted phases of these elements, in the same method. Most of those were relaxed by a learned potential and then loosely by DFT, which in a few left the potential's cell as it was.", "In our tests the cohesive energies of 22 transition metals missed by 0.4 eV per atom on average, and a compound carries its elements' errors in proportion.", "A label such as O1 counts that element's sites, in the structure's order.", "The formation energy is relative to fcc Sr (ferromagnetic in r²SCAN, unlike the real metal; the moments lower that metal by about 8 meV per Sr atom), hcp Zn, ω-Ti (lower in r²SCAN than its usual form) and O₂ molecules.", "Our list of phases has no other structure of this formula, so none was compared.", "The gap in r²SCAN is typically 20 to 30% too narrow, by our tests."], "values": {"formation_energy_eV_per_atom": -2.766, "energy_above_hull_meV_per_atom": 56, "cohesive_energy_eV_per_atom": 5.6, "band_gap_eV": 2.93, "gap_is_direct": false, "least_direct_gap_eV": 3.54, "density_g_per_cm3": 4.85, "volume_Å3_per_atom": 12.16, "magnetic_order": "none", "dimensions_of_bonding": 3, "is_polar": true, "nearest_neighbours_Å": {"Ti–O": 1.79, "Zn–O": 2.0, "Sr–O": 2.51}, "neighbours": {"Sr": "8 O (2 at 2.51, 2 at 2.61 and 4 at 2.66 Å)", "Zn": "5 O (3 at 2.00, 1 at 2.03 and 1 at 2.56 Å) [distorted ZnO₅ square pyramid; 1 more O at 2.93 Å]", "Ti": "5 O (1 at 1.79, 3 at 1.90 and 1 at 2.01 Å) [TiO₅ square pyramid]", "O1": "2 Ti at 1.90 Å (145° apart) and 2 Sr at 2.51 Å", "O2": "2 Ti at 1.90 Å (149° apart), 1 Zn at 2.56 Å and 1 Sr at 2.61 Å", "O3": "3 Zn at 2.00 Å and 1 Ti at 2.01 Å", "O4": "1 Ti at 1.79 Å, 1 Zn at 2.03 Å (Ti–O–Zn 106°) and 2 Sr at 2.66 Å"}, "shortest_distances_of_other_pairs_Å": {"Zn–Ti": 3.05, "Zn–Zn": 3.17, "Sr–Ti": 3.45, "Ti–Ti": 3.63, "Sr–Sr": 3.67}, "lowest_mixture_of_other_formulas": [{"formula": "SrTiO3", "space_group": "I4/mcm", "share_of_atoms": 0.417, "formation_energy_eV_per_atom": -3.454, "structure_is_from": "the Materials Project"}, {"formula": "Zn2Ti3O8", "space_group": "P4_332", "share_of_atoms": 0.361, "formation_energy_eV_per_atom": -2.822, "structure_is_from": "the Materials Project"}, {"formula": "ZnO", "space_group": "P6_3mc", "share_of_atoms": 0.222, "formation_energy_eV_per_atom": -1.636, "structure_is_from": "the Materials Project"}], "energy_above_that_mixture_meV_per_atom": 56}, "structure": {"cell": {"a": 3.667, "b": 16.133, "c": 4.933}, "sites": [["Sr", "2a", 0, 0, 0], ["Zn", "4d", 0, 0.2736, 0.4591], ["Ti", "4d", 0, 0.3876, 0.9656], ["O", "2b", 0, 0.5, 0.8488], ["O", "4d", 0, 0.1179, 0.3637], ["O", "4d", 0, 0.2668, 0.8646], ["O", "4d", 0, 0.3928, 0.3286]], "relaxed_in": "r²SCAN", "before_relaxation": {"source": "a calculated one from the Alexandria database", "space_group": "Imm2", "cell": {"a": 3.687, "b": 16.293, "c": 5.068}, "sites": [["Sr", "2a", 0, 0, 0], ["Zn", "4d", 0, 0.2751, 0.4549], ["Ti", "4d", 0, 0.3883, 0.9611], ["O", "2b", 0, 0.5, 0.8398], ["O", "4d", 0, 0.117, 0.3586], ["O", "4d", 0, 0.2676, 0.8552], ["O", "4d", 0, 0.3941, 0.3178]]}}, "notes_on_the_results": {"notes": ["Through its 8 O, Sr shares faces with 2 Sr, edges with 4 Ti, and corners with 6 Zn and 4 Ti. Through its 5 O, Zn shares edges with 2 Ti, and corners with 3 Sr, 6 Zn (Zn–O–Zn 104 to 133°) and 2 Ti. Through its 5 O, Ti shares edges with 2 Sr and 2 Zn, and corners with 2 Sr, 2 Zn and 3 Ti (Ti–O–Ti 145 to 149°).", "No moments survive from a start with parallel spins.", "The band gap is indirect, from the zone-boundary point k = (0.5, 0.5, 0.5) to the zone-boundary point k = (0, 1, 0). The least direct gap lies at a point near k = (0, 1, 0.31). Here k is in the reciprocal axes of the conventional cell."]}, "run_times": {"relaxation_and_ground_state": ["The learned potential PET-MAD, first guess at the structure, which DFT may not use (12 atoms): 14 s on 4 vCPUs (Intel Xeon).", "r²SCAN single point, 2 runs (12 atoms): 18 s (288 k-points) and 20 s (80 k-points, spin-polarised) on 4 vCPUs (AMD EPYC).", "r²SCAN relaxation (12 atoms, 80 k-points, 6 steps): 13 s on 4 vCPUs (AMD EPYC).", "r²SCAN single point with band energies, 3 runs (12 atoms, 72 k-points): from 10 s (bands at 10 k-points) to 19 s (bands at 90 k-points) on 4 vCPUs (AMD EPYC), summing to 40 s.", "Together these used 7.0 vCPU-minutes."]}}